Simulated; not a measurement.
{"formula": "PdSbO4", "space_group": "Cmmm", "property": "magnetic ground state among collinear orders", "method": {"name": "r²SCAN", "program": "dft", "known_error": "On oxides and halides that come out as metals without a U in our tests, it told rightly whether a magnet has a net moment or is an antiferromagnet in 25 of 44, and gave moments to 32 of 38 that have no magnetic order. Its competing phases and elements may have used any of our builds. Put on one zero, their energies agreed within 0.13 meV per atom in nine of ten, but about one magnetic run in fifty ended in another state."}, "notes": ["The moments are spins alone, and a site's is that within a sphere whose radius is about 0.4 of its atom's shortest bond.", "A label such as O1 counts that element's sites, in the structure's order.", "The values with spin–orbit coupling rest on a further run, with no atom moved and the spins started along c. All the others leave it out.", "Without a U, r²SCAN can turn an insulating oxide or halide with moments into a metal.", "r²SCAN can give a metal moments that are too large, or that the real one lacks, and can choose the wrong order."], "caution": "Some of these results are doubtful; see the notes after them.", "values": {"magnetic_order": "antiferromagnetic", "kind_of_order_is_decided_in_this_method": true, "net_moment_μB_per_formula_unit": 0.0, "site_moments_μB": {"Pd": [0.49, -0.49], "O1": [0.04, -0.04]}, "with_spin_orbit": {"sizes_of_spin_moments_μB": {"Pd": 0.48}}, "without_it_on_the_same_k_points": {"sizes_of_spin_moments_μB": {"Pd": 0.48}}, "list_of_orders": [{"order": "the ground state's order (spins opposed in all of the Pd–Pd pairs at 4.66 Å)", "energy_meV_per_magnetic_atom": -23}, {"order": "spins opposed in half of the Pd–Pd pairs at 4.66 Å", "energy_meV_per_magnetic_atom": -13.9}, {"order": "parallel spins (0.4 μB on Pd)", "energy_meV_per_magnetic_atom": 0}, {"order": "no moments", "energy_meV_per_magnetic_atom": 30}]}, "structure": {"cell": {"a": 6.501, "b": 6.677, "c": 3.205}, "sites": [["Pd", "2a", 0, 0, 0], ["Sb", "2c", 0.5, 0, 0.5], ["O", "4h", 0.1977, 0, 0.5], ["O", "4i", 0, 0.3104, 0]], "relaxed_in": "r²SCAN", "starting_structure": "a calculated one from the Open Quantum Materials Database"}, "ground_state": {"method": "r²SCAN", "program": "dft", "energy_above_hull_meV_per_atom": 34}, "notes_on_the_results": {"notes": ["By their coarse meshes of k-points, the list's energies can be several meV off.", "The crystal lies 34 meV per atom above another structure of this formula, one from OQMD in space group I4_1md.", "Spins are parallel out to 3.20 Å, and opposed in all of the Pd–Pd pairs at 4.66 Å and in all at 5.65 Å. The spins form alternating (010) layers, 3.3 Å apart.", "This is the lowest state found from seven collinear starts. The list's distances and energies, per Pd, are from rougher runs with fewer k-points, on the structure relaxed from parallel spins. With the two compared states relaxed and with the full k-points, this state lies 18.1 meV per Pd below parallel spins."]}}